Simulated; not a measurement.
{"material": "amorphous In₅₅Sn₄₅ oxide", "nominal_atomic_percent": {"In": 20.18, "O": 63.3, "Sn": 16.51}, "how_its_cells_were_made": "The learned potential PET-MAD-S 1.6 cooled 6 melts of about 99 atoms (starting temperature 3400 to 3900 K) at 74 to 260 K/ps, with its pressure corrected to DFT's, to 45% of their starting temperature, and then to 300 K in a few ps. VASP, in r²SCAN+rVV10 without spin, then relaxed each glass's atoms and volume at 0 K. Springs kept the hot anions from pairing. So fast a quench leaves more disorder than a real glass has, and the composition may really crystallise or unmix.", "cell": "Number 1 of 6. One cell's values scatter about the glass's.", "atoms_in_the_cell": {"In": 20, "O": 62, "Sn": 16}, "structure": {"method": "A learned potential's quench, last relaxed in r²SCAN+rVV10 by our DFT code.", "cubic_cell_side_angstrom": 11.027, "positions_angstrom": {"In": [[6.39, 8.47, 3.73], [0.98, 9.57, 8.11], [3.73, 2.08, 3.19], [6.78, 3.93, 0.02], [6.49, 0.25, 5.45], [0.89, 5.41, 2.92], [6.67, 5.74, 7.68], [5.6, 10.23, 8.69], [6.22, 0.55, 1.8], [0.88, 2.88, 4.9], [9.34, 6.24, 1.14], [0.48, 8.34, 5.04], [11.01, 2.66, 8.19], [3.64, 5.31, 5.43], [2.63, 4.08, 8.62], [8.44, 8.34, 9.91], [6.3, 2.4, 8.08], [6.05, 3.44, 4.54], [3.6, 1.77, 10.64], [2.96, 9.85, 0.01]], "O": [[8.86, 2.33, 7.95], [10.75, 0.81, 9.02], [7.37, 9.95, 2.41], [9.91, 7.37, 5.82], [5.57, 4.9, 6.01], [9.07, 10.28, 10.24], [10.51, 1.84, 6.05], [10.16, 7.12, 10.46], [3.87, 11.02, 9.66], [7.26, 2.21, 1.26], [5.78, 1.33, 3.73], [4.73, 3.98, 3.02], [1.24, 7.35, 3.5], [4.35, 8.66, 7.75], [5.05, 8.19, 2.17], [7.93, 7.47, 8.05], [9.85, 6.27, 3.11], [7.74, 7.44, 0.66], [6.44, 9.15, 10.25], [8.23, 4.9, 6.53], [10.94, 3.35, 2.72], [4.79, 3.35, 0.04], [7.08, 2.23, 6.02], [1.76, 8.34, 6.59], [4.14, 2.6, 8.46], [0.39, 5.05, 0.76], [1.65, 7.58, 9.07], [1.4, 0.82, 1.08], [2.65, 9.61, 4.15], [3.98, 2.62, 5.31], [4.19, 0.68, 1.43], [2.61, 3.27, 1.66], [0.48, 4.64, 8.71], [6.89, 4.11, 9.0], [8.57, 4.39, 0.95], [1.89, 1.32, 3.84], [2.5, 10.78, 6.87], [7.44, 7.25, 5.01], [10.9, 10.17, 4.26], [1.79, 2.78, 7.05], [3.91, 7.33, 4.78], [1.08, 9.91, 10.14], [8.08, 3.94, 3.95], [5.19, 0.62, 7.08], [10.46, 10.26, 1.77], [5.53, 6.55, 9.29], [9.95, 9.69, 7.55], [10.38, 4.39, 5.26], [10.06, 2.0, 0.54], [1.72, 2.63, 10.08], [3.87, 8.03, 10.71], [7.42, 10.21, 7.35], [2.04, 4.53, 4.41], [3.28, 5.69, 7.47], [8.13, 9.88, 4.9], [8.91, 1.39, 3.56], [6.95, 0.87, 9.31], [2.14, 9.22, 1.74], [2.83, 6.14, 2.01], [5.72, 5.65, 0.92], [2.84, 5.45, 10.25], [5.31, 9.62, 5.1]], "Sn": [[5.75, 7.53, 0.22], [8.79, 0.31, 8.5], [8.95, 5.81, 4.85], [3.39, 1.52, 6.87], [3.63, 7.09, 8.89], [3.96, 4.74, 1.24], [0.81, 2.92, 0.88], [9.14, 10.5, 3.27], [8.93, 2.88, 2.23], [10.77, 0.11, 10.98], [8.49, 8.63, 6.51], [3.53, 9.13, 5.94], [3.13, 7.9, 2.96], [1.32, 10.69, 2.87], [0.8, 6.08, 10.06], [8.93, 3.06, 5.94]]}}, "density": {"method": "The volume that VASP's r²SCAN+rVV10 gave after the learned potential's quench.", "known_error": "It was 4% from the measured density (root mean square) in 45 oxide glasses and dense films.", "g_per_cm3": 6.42}, "thermal_conductivity": {"method": "Calculated by the harmonic theory of Allen and Feldman, in r²SCAN+rVV10 without spin, by our plane-wave PAW DFT code. That relaxed the cell's atoms again at its volume, to 0.003 eV/Å, and found its force constants by perturbation theory, at 500 eV and Γ. They were interpolated to 4×4×4 wavevectors, with the long-ranged forces of the Born charges. A mode's diffusivity sums its couplings to the others by the heat flux, and we gave that sum's delta function a Gaussian's standard deviation of 1 meV, which is four spacings of the lower half of the modes. The modes have Bose–Einstein statistics, and the structure is frozen at every temperature. Anharmonicity, the long free paths of sound waves, any electrons' heat and a film's interfaces are left out.", "known_error": "It usually reads low, and it failed its check on films. For about 55 bulk oxide glasses at room temperature, it gave a median 0.8 of the measured value, and 0.65 to 1.1 for eight in ten. About a quarter of those were measured as diffusivities, which we multiplied by our own heat capacities. For 19 oxide and nitride films the median was 0.8 too, but that range was 0.5 to 1.6, and it predicted the changes between one laboratory's films no better than assuming none. In–Zn and In–Ga–Zn oxides read 0.45 to 0.75, and no oxide of Hf or Zr could be checked. Other temperatures are nearly unchecked, and the cold values can be much lower still, as Si₃N₄'s was at 100 K.", "at_300_k_w_per_m_k": 0.723, "along_x_y_and_z_at_300_k_w_per_m_k": [0.78, 0.698, 0.692], "by_temperature_w_per_m_k": {"100 K": 0.403, "150 K": 0.527, "200 K": 0.616, "250 K": 0.679, "300 K": 0.723, "400 K": 0.778, "500 K": 0.809, "600 K": 0.827}}, "dielectric_response": {"method": "Perturbation theory in r²SCAN+rVV10 by our DFT code, on a shifted 2×2×2 mesh, with the ions' part from the harmonic modes at Γ. One soft mode can dominate that part in a cell.", "known_error": "These weren't themselves checked against measurements. In 356 oxide cells both constants were a median 2% above those of a method in VASP, whose static constant erred by about 25% against measured oxides. That one was 1.6 to 1.8 times too high for five of nine films with much La or Zr, and only 0.4 to 0.6 of the four highest measured constants, those of Nb₂O₅, SrTa₂O₆, LaLuO₃ and a bismuth borate.", "electronic_dielectric_constant": 4.21, "static_dielectric_constant": 15.6, "mean_born_charges_e": {"In": 3.27, "O": -2.08, "Sn": 3.98}}, "notes_on_the_results": {"remarks": ["3 of the 6 melts showed Bragg peaks at first, and ended amorphous only when cooled again, faster."]}, "run_times": ["r²SCAN+rVV10 relaxation, perturbation theory with a field and Allen–Feldman sums in our DFT code (98 atoms): 565 s on 16 vCPUs (AMD EPYC)."]}